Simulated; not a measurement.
{"formula": "Ti2CoPd9", "space_group": "P4/mmm", "property": "electric field gradients and quadrupole couplings", "method": {"name": "r²SCAN", "program": "our DFT code", "known_error": "These runs use our DFT code's usual PAW data, as the ground state did."}, "notes": ["The gradients are for atoms at rest. Vzz is the tensor's principal value of largest size. A coupling is the size of eQVzz/h, for the isotope's tabulated quadrupole moment Q (Stone, IAEA, INDC(NDS)-0833, 2021). A site's number counts its element's sites in the structure's order.", "The gradients are those of the magnetic state, whose order, uneven filling of the orbitals or slight distortion can give a site a gradient or an asymmetry that the structure's symmetry forbids. Where it makes a site's atoms differ, the largest is given. An NQR line leaves out the hyperfine field of that order, which would split it.", "The remaining notes are on the crystal's structure and ground state.", "r²SCAN puts the magnetic metals Cr, Fe and Co too low in energy beside many of their compounds, so one that has been made can seem unstable, most of all where that element is among its competing phases.", "r²SCAN can give a metal moments that are too large, or that the real one lacks, and can choose the wrong order."], "caution": "Some of these results are doubtful; see the notes after them.", "values": {"sites": {"Ti": {"Vzz_1e21_V_per_m2": -0.19, "asymmetry": 0.08, "isotope": "49Ti", "quadrupole_coupling_size_MHz": 1.16, "highest_NQR_line_MHz": 0.248}, "Co": {"Vzz_1e21_V_per_m2": -7.32, "asymmetry": 0.01, "Vzz_axis": "along c", "isotope": "59Co", "quadrupole_coupling_size_MHz": 74.4, "highest_NQR_line_MHz": 15.9}, "Pd1": {"Vzz_1e21_V_per_m2": -2.57, "asymmetry": 0.18, "isotope": "105Pd", "quadrupole_coupling_size_MHz": 41.0, "highest_NQR_line_MHz": 12.2}, "Pd2": {"Vzz_1e21_V_per_m2": -7.71, "asymmetry": 0.24, "isotope": "105Pd", "quadrupole_coupling_size_MHz": 123, "highest_NQR_line_MHz": 36.5}, "Pd3": {"Vzz_1e21_V_per_m2": -7.9, "asymmetry": 0.01, "isotope": "105Pd", "quadrupole_coupling_size_MHz": 126, "highest_NQR_line_MHz": 37.8}, "Pd4": {"Vzz_1e21_V_per_m2": -5.75, "asymmetry": 0.08, "isotope": "105Pd", "quadrupole_coupling_size_MHz": 91.8, "highest_NQR_line_MHz": 27.5}}}, "structure": {"cell": {"a": 3.888, "c": 11.613}, "sites": [["Ti", "2g", 0, 0, 0.3275], ["Co", "1a", 0, 0, 0], ["Pd", "1c", 0.5, 0.5, 0], ["Pd", "2e", 0, 0.5, 0.5], ["Pd", "2h", 0.5, 0.5, 0.3345], ["Pd", "4i", 0, 0.5, 0.1685]], "relaxed_in": "r²SCAN", "starting_structure": "a calculated one from the Alexandria database"}, "ground_state": {"method": "r²SCAN", "program": "our DFT code", "energy_above_hull_meV_per_atom": 27, "magnetic_order": "antiferromagnetic"}, "notes_on_the_results": {"notes": ["The gradient at Pd1, Pd2, Pd3 and Pd4 is what is left of large parts that cancel. In our repeats of gradients over 0.3 × 10²¹ V/m² that passed our other checks, our DFT code's and VASP's sizes differed by over a quarter at 3 of 36 sites of Pd.", "At Ti, Pd1, Pd2, Pd3 and Pd4, a coarser mesh of k-points may change the gradient by up to a quarter, or by 0.04 × 10²¹ V/m² where it is small."]}, "run_times": {"this_property": ["Our DFT code, r²SCAN single point with electric field gradients (24 atoms, 528 k-points, spin-polarised): 9.0 min on 16 vCPUs (Intel Xeon).", "Our DFT code, r²SCAN single point with electric field gradients on a coarser k-mesh as a check (24 atoms, 320 k-points, spin-polarised): 7.5 min on 16 vCPUs (Intel Xeon).", "Together these used 4.4 vCPU-hours."]}}